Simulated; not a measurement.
{"formula": "K2AlCl4F", "space_group": "P4/mmm", "property": "refractive index and optical absorption", "method": {"name": "r²SCAN+rVV10 by independent particles, moved to HSE06's gap, without excitons, local fields, phonons or spin–orbit coupling", "program": "dft", "known_error": "In our tests on 54 crystals with direct gaps over 1.2 eV, it missed the refractive index measured below the gap by 3% on average, while Abbe numbers were about a quarter too high, and absorption near the edge was often only half the measured."}, "notes": ["The onsets rest on HSE06's gap, which is too narrow in such halides, and leave out excitons, which lower a real edge and so take back part of that error. In our tests on five, that gap lay from 1.5 eV under the measured edge of absorption to 0.3 above it.", "The remaining notes are on the crystal's structure and ground state.", "The gap of a halide in r²SCAN+rVV10 is typically 25 to 35% too narrow, by our tests."], "values": {"refractive_index_at_long_wavelengths": 1.59, "electronic_permittivity": 2.54, "refractive_index_at_589_nm": 1.61, "refractive_index_at_589_nm_by_polarisation": {"across c": 1.63, "along c": 1.57}, "birefringence_at_long_wavelengths": 0.053, "birefringence_at_589_nm": 0.056, "abbe_number": 59, "onset_of_direct_absorption_at_1_per_μm_eV": 6.85, "onset_above_band_gap_eV": 0.57, "onset_of_direct_absorption_at_10_per_μm_eV": 8.33, "direct_absorption_at_589_nm_per_μm": 0, "efficiency_of_an_ideal_solar_cell_0.5_μm_thick_by_direct_absorption_percent": 0.0}, "structure": {"cell": {"a": 7.145, "c": 3.767}, "sites": [["K", "2e", 0, 0.5, 0.5], ["Al", "1a", 0, 0, 0], ["Cl", "4j", 0.229, 0.229, 0], ["F", "1b", 0, 0, 0.5]], "relaxed_in": "r²SCAN+rVV10", "starting_structure": "a calculated one, made by putting other elements into a structure from the Materials Project or the Crystallography Open Database and relaxing it with the learned potential PET-OMat"}, "ground_state": {"method": "r²SCAN+rVV10", "program": "dft", "energy_above_hull_meV_per_atom": 14, "magnetic_order": "none"}, "notes_on_the_results": {"notes": ["Every transition is moved up by 0.82 eV, which makes the least direct gap 6.46 eV, as in HSE06. The band gap in HSE06 is 6.28 eV, and without phonons nothing is absorbed between the two.", "The transition across r²SCAN+rVV10's least direct gap, at Γ, is forbidden or nearly so: its Kane energy 2|p|²/m is under 0.01 eV. The first transition at that point whose mean Kane energy is 1 eV or more lies 0.37 eV higher.", "Direct absorption that is under 1 per μm, but can still matter in a thick piece, begins at the least direct gap of 6.46 eV.", "The polarisations' onsets lie close together: their spread, from where one reaches 1 per μm to where all do, is 0.01 eV.", "Up to 13 eV, the mean ε₂, smoothed by 0.1 eV, has peaks of 3.6 at 9.8 eV and 4.9 at 10.9 eV."]}, "run_times": {"this_property": ["HSE06 single point with band energies (8 atoms, 45 k-points, bands at 4 k-points): 10 s on 16 vCPUs (Intel Xeon).", "r²SCAN+rVV10 single point with independent-particle optics (8 atoms, 80 k-points, 20-point k-mesh for the optics, 67 bands, k·p interpolation between the k-points): 40 s on 4 vCPUs (Intel Xeon).", "r²SCAN+rVV10 single point with independent-particle optics (8 atoms, 80 k-points, 1 k-point for the optics, 23 empty bands): 16 s on 4 vCPUs (Intel Xeon).", "Together these used 6.4 vCPU-minutes."]}}